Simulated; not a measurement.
{"series": "CH2CCH(CH2)O*, on the clean faces of conductors", "what_changes": "the face", "about": "These values are gathered from the members' own records, and the series may have further members that aren't given here. A pair of members is compared in the methods that have both. The methods disagree on it if two put it in opposite orders, each by more than any stated margin, and it's otherwise too close to tell if one is within that margin. Signs are counted likewise. A percentage is null where the mean size is within the margin. Agreement between methods doesn't show that they're right.", "quantities": [{"quantity": "the energy of 4 CH4(g) + H2O(g) → CH2CCH(CH2)O* + 6.5 H2(g), in eV", "methods_and_checks": ["Plane-wave PAW DFT. rev-vdW-DF2 made the structures and vibrations, from starts that learned potentials proposed, and r²SCAN+rVV10, optB88-vdW and RPBE are single points on those structures. optB88-vdW is close kin to rev-vdW-DF2, so their agreement shows little, and RPBE has no dispersion, so it binds large fragments too weakly. A star marks what is adsorbed. Each fragment is alone in its cell on a clean face, where a film that grows is crowded and rough. Energies are electronic, with no zero-point energy unless they say so. Against 9 binding energies of H, O and small molecules on Ru, Rh and Ir, derived from measurements, the mean absolute error was 0.33 eV (29% of the mean size) in rev-vdW-DF2, 0.49 (43%) in r²SCAN+rVV10, 0.33 (29%) in optB88-vdW and 0.29 (25%) in RPBE. In rev-vdW-DF2, all of them were too strong. RPBE's error is mostly that of NH₃ and two alkanes, which it binds too weakly or not at all. In rev-vdW-DF2, 7 differences between them of over 0.2 eV (0.61 on average) were 25% off, and 100% had the right sign. So rev-vdW-DF2 missed our pass mark (0.2 eV and 25%, with differences under 50% off and 85% right in sign). Trends between faces are barely tested. No measured case had a halogen, a precursor or a large ligand, or was on Mo or a compound."], "members": [{"member": "Ir(100)", "rev-vdW-DF2": 3.16, "r²SCAN+rVV10": 3.41, "optB88-vdW": 3.19, "RPBE": 5.1}, {"member": "Rh(100)", "rev-vdW-DF2": 3.77, "r²SCAN+rVV10": 3.95, "optB88-vdW": 3.8, "RPBE": 5.84}], "agreement": {"margin": 0.05, "all methods but RPBE": {"on_each_member's_sign": {"agree": 2, "disagree": 0}, "on_each_pair's_order": {"agree": 1, "disagree": 0}}, "all methods": {"on_each_member's_sign": {"agree": 2, "disagree": 0}, "on_each_pair's_order": {"agree": 1, "disagree": 0}}, "r²SCAN+rVV10 against rev-vdW-DF2": {"on_each_member's_sign": {"agree": 2, "disagree": 0}, "on_each_pair's_order": {"agree": 1, "disagree": 0}, "mean_difference": 0.215, "mean_absolute_difference_as_percent_of_the_mean_size": 6.2, "mean_absolute_difference_in_changes_between_members_as_percent_of_their_mean_size": 11.5}, "optB88-vdW against rev-vdW-DF2": {"on_each_member's_sign": {"agree": 2, "disagree": 0}, "on_each_pair's_order": {"agree": 1, "disagree": 0}, "mean_difference": 0.03, "mean_absolute_difference_as_percent_of_the_mean_size": 0.9, "mean_absolute_difference_in_changes_between_members_as_percent_of_their_mean_size": 0.0}, "RPBE against rev-vdW-DF2": {"on_each_member's_sign": {"agree": 2, "disagree": 0}, "on_each_pair's_order": {"agree": 1, "disagree": 0}, "mean_difference": 2.0, "mean_absolute_difference_as_percent_of_the_mean_size": 57.9, "mean_absolute_difference_in_changes_between_members_as_percent_of_their_mean_size": 21.3}}}]}